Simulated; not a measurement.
{"material": "monolayer InSe on TiTe₂", "family": "contacts to monolayer semiconductors", "design": {"channel": "InSe", "contact": "TiTe2", "face": null}, "system": "monolayer InSe on TiTe₂", "channel": "InSe", "contact": "TiTe₂", "contact_structure": "1T", "contact_face": "(0001)", "method": "One unstrained sheet on a slab of the contact, relaxed in r²SCAN+rVV10 by our DFT code, with 0.1 eV of Gaussian smearing, from a structure that the learned potential PET-MAD had chosen and relaxed. The free sheet's HSE06 band edges, with spin–orbit shifts from r²SCAN in VASP, are placed by the electrostatic potential at the sheet's innermost atoms. The values are the cells' weighted mean.", "check_against_measurements": {"summary": "Against published spectra of 18 monolayers on clean conductors (such as those of Bruix et al.), hole barriers were 0.20 eV off (root mean square, and 0.64 at worst), and the change from one channel to another 0.13 eV off, while three monolayer transistors' electron barriers (Xing et al. and Liu et al.) were 0.16 to 0.63 eV under the calculated ones. The change from one contact to another is much less sure: in those spectra it was 0.23 eV off, no better than predicting no change (0.20), and in devices, mostly of thicker flakes that were calculated as one sheet, it was 0.34 eV off against 0.42, a gain that rests on one laboratory's series, with only 5 of 14 large calculated changes measured at half their size or more. One more measured contact gave no result, as its relaxation didn't settle. A later comparison, with one spectrum each of MoSSe, WSSe, PtTe₂, phosphorene, arsenene and PbI₂ (such as that of Sakano et al.), was worse: their hole barriers were 0.38 eV off (0.73 for phosphorene), and a change of channel 0.41 eV, against 0.73 for predicting none. Beyond those, only the dichalcogenides of Mo and W, PtSe₂, InSe and GaSe were compared. The other properties, the metallic compounds and most of the other contacts weren't.", "properties": {"electron barrier": {"bar": "missed, with an error of 0.23 eV in a change of contact in spectra, against 0.20 for predicting no change, though it met the bar in devices and, over all the spectra, for a change of channel", "least_change_taken_as_resolved": "0.45 eV"}, "hole barrier": {"bar": "missed, with an error of 0.23 eV in a change of contact in spectra, against 0.20 for predicting no change, though it met the bar in devices and, over all the spectra, for a change of channel", "least_change_taken_as_resolved": "0.45 eV"}}, "failed": {"a barrier's change between two contacts, against spectra": "an error in a change of 0.23 eV, against a bar of 0.40 and 0.20 for predicting no change, though it beat that against devices"}}, "limits": "This is an ideal, clean and static contact to an undoped sheet, unlike a metal that is evaporated straight onto one. The free sheet's edges are moved rigidly, which leaves out the contact's screening of the gap and the mixing of their states. Barriers read from transistors can be far lower. Only pure Fe, Co and Ni have spin, and no charge density wave is looked for, though a contact's free top layer can relax into one. The sheet can shift one thin slab's work function by up to about 0.3 eV.", "definitions": "The electron barrier is the sheet's conduction edge less the Fermi level, and the hole barrier the Fermi level less its valence edge. The spacing is between the two facing planes of atoms. The work of separation parts the two without letting either relax.", "free_sheet": {"structure": "GaSe type", "lattice_A": [4.007, 4.007], "ionisation_energy_eV": 6.473, "electron_affinity_eV": 4.061}, "values": {"electron_barrier_eV": 0.896, "hole_barrier_eV": 1.516, "work_function_of_slab_underside_eV": 5.019, "vacuum_level_change_on_adding_sheet_eV": -0.046, "rigid_work_of_separation_J_per_m2": 0.228, "spacing_between_outer_planes_A": 3.58}, "cells": [{"contact_thickness": "2 layers", "contact_strains": [0.0174, 0.0174], "area_A2": 166.87, "weight": 0.618, "values": {"electron_barrier_eV": 0.96, "hole_barrier_eV": 1.452, "work_function_of_slab_underside_eV": 5.085, "vacuum_level_change_on_adding_sheet_eV": -0.049, "rigid_work_of_separation_J_per_m2": 0.225, "spacing_between_outer_planes_A": 3.554}, "largest_force_eV_per_A": 0.025, "structure_from_learned_potential": {"cell_A": [[0.0, 13.881, 0.0], [-12.021, -6.941, 0.0], [0.0, 0.0, 32.838]], "symbols": ["In", "In", "Se", "Se", "In", "In", "Se", "Se", "In", "In", "Se", "Se", "In", "In", "Se", "Se", "In", "In", "Se", "Se", "In", "In", "Se", "Se", "In", "In", "Se", "Se", "In", "In", "Se", "Se", "In", "In", "Se", "Se", "In", "In", "Se", "Se", "In", "In", "Se", "Se", "In", "In", "Se", "Se", "Te", "Te", "Te", "Te", "Te", "Te", "Te", "Te", "Te", "Te", "Te", "Te", "Te", "Ti", "Ti", "Ti", "Ti", "Ti", "Ti", "Ti", "Ti", "Ti", "Ti", "Ti", "Ti", "Ti", "Te", "Te", "Te", "Te", "Te", "Te", "Te", "Te", "Te", "Te", "Te", "Te", "Te", "Te", "Te", "Te", "Te", "Te", "Te", "Te", "Te", "Te", "Te", "Te", "Te", "Te", "Ti", "Ti", "Ti", "Ti", "Ti", "Ti", "Ti", "Ti", "Ti", "Ti", "Ti", "Ti", "Ti", "Te", "Te", "Te", "Te", "Te", "Te", "Te", "Te", "Te", "Te", "Te", "Te", "Te"], "positions_A": [[-20.984, 1.481, 24.543], [-20.973, 1.491, 21.744], [-20.984, 3.793, 25.834], [-20.99, 3.817, 20.477], [-16.993, 1.484, 24.541], [-17.005, 1.482, 21.741], [-16.987, 3.792, 25.838], [-16.983, 3.786, 20.44], [-18.983, 4.949, 24.54], [-18.97, 4.955, 21.739], [-19.0, 7.262, 25.827], [-18.98, 7.255, 20.44], [-20.992, 8.419, 24.522], [-20.985, 8.421, 21.717], [-20.995, 10.731, 25.811], [-20.989, 10.727, 20.422], [-14.986, 4.939, 24.541], [-14.977, 4.918, 21.741], [-14.987, 7.252, 25.833], [-14.956, 7.24, 20.482], [-16.99, 8.408, 24.544], [-16.98, 8.389, 21.746], [-17.002, 10.724, 25.827], [-16.988, 10.702, 20.475], [-18.993, 11.89, 24.525], [-19.0, 11.886, 21.722], [-18.987, 14.196, 25.829], [-18.991, 14.204, 20.441], [-10.976, 4.945, 24.522], [-10.968, 4.932, 21.718], [-10.962, 7.252, 25.825], [-10.948, 7.269, 20.471], [-12.976, 8.409, 24.559], [-12.958, 8.394, 21.769], [-12.979, 10.732, 25.83], [-12.98, 10.73, 20.531], [-14.994, 11.892, 24.561], [-15.009, 11.88, 21.772], [-14.988, 14.212, 25.833], [-15.009, 14.185, 20.479], [-10.969, 11.896, 24.558], [-10.964, 11.911, 21.768], [-10.975, 14.219, 25.825], [-10.995, 14.212, 20.465], [-12.987, 15.366, 24.54], [-12.998, 15.36, 21.741], [-12.974, 17.679, 25.827], [-12.979, 17.663, 20.439], [-0.028, 0.007, 16.964], [-0.919, 3.741, 16.911], [-3.708, 1.1, 16.961], [-6.475, -1.602, 17.01], [-9.259, -4.289, 16.969], [-1.818, 7.477, 16.966], [-4.6, 4.834, 16.961], [-7.391, 2.151, 17.002], [-10.156, -0.556, 16.967], [-2.778, 11.226, 17.008], [-5.535, 8.549, 17.01], [-8.327, 5.877, 17.003], [-11.09, 3.202, 17.004], [-1.556, 1.59, 15.268], [-2.456, 5.35, 15.268], [-5.252, 2.689, 15.302], [-7.993, -0.006, 15.32], [-10.771, -2.692, 15.271], [-3.381, 9.076, 15.322], [-6.173, 6.416, 15.319], [-8.938, 3.73, 15.324], [-11.681, 1.057, 15.307], [-4.325, -1.072, 15.321], [-7.084, -3.754, 15.325], [-9.877, 7.443, 15.308], [-0.624, 11.72, 15.319], [-2.169, -0.555, 13.618], [-3.095, 3.213, 13.599], [-5.854, 0.538, 13.625], [-8.6, -2.135, 13.62], [-11.397, -4.822, 13.6], [-4.014, 6.966, 13.618], [-6.79, 4.29, 13.624], [-9.534, 1.606, 13.625], [-0.287, 5.886, 13.6], [-4.929, 10.679, 13.634], [-7.705, 8.011, 13.627], [-10.484, 5.324, 13.625], [-1.228, 9.609, 13.626], [0.0, 0.0, 10.367], [-0.925, 3.737, 10.367], [-3.699, 1.068, 10.367], [-6.473, -1.602, 10.367], [-9.247, -4.271, 10.367], [-1.849, 7.474, 10.367], [-4.624, 4.805, 10.367], [-7.398, 2.136, 10.367], [-10.172, -0.534, 10.367], [-2.774, 11.212, 10.367], [-5.548, 8.542, 10.367], [-8.322, 5.873, 10.367], [-11.097, 3.203, 10.367], [-1.541, 1.602, 8.685], [-2.466, 5.339, 8.685], [-5.24, 2.669, 8.685], [-8.014, 0.0, 8.685], [-10.788, -2.669, 8.685], [-3.391, 9.076, 8.685], [-6.165, 6.407, 8.685], [-8.939, 3.737, 8.685], [-11.713, 1.068, 8.685], [-4.315, -1.068, 8.685], [-7.09, -3.737, 8.685], [-9.864, 7.474, 8.685], [-0.616, 11.746, 8.685], [-2.158, -0.534, 7.0], [-3.082, 3.203, 7.0], [-5.857, 0.534, 7.0], [-8.631, -2.136, 7.0], [-11.405, -4.805, 7.0], [-4.007, 6.941, 7.0], [-6.781, 4.271, 7.0], [-9.556, 1.602, 7.0], [-0.308, 5.873, 7.0], [-4.932, 10.678, 7.0], [-7.706, 8.008, 7.0], [-10.48, 5.339, 7.0], [-1.233, 9.61, 7.0]]}, "structure_after_dft": {"cell_A": [[0.0, 13.881, 0.0], [-12.021, -6.941, 0.0], [0.0, 0.0, 32.838]], "symbols": ["In", "In", "Se", "Se", "In", "In", "Se", "Se", "In", "In", "Se", "Se", "In", "In", "Se", "Se", "In", "In", "Se", "Se", "In", "In", "Se", "Se", "In", "In", "Se", "Se", "In", "In", "Se", "Se", "In", "In", "Se", "Se", "In", "In", "Se", "Se", "In", "In", "Se", "Se", "In", "In", "Se", "Se", "Te", "Te", "Te", "Te", "Te", "Te", "Te", "Te", "Te", "Te", "Te", "Te", "Te", "Ti", "Ti", "Ti", "Ti", "Ti", "Ti", "Ti", "Ti", "Ti", "Ti", "Ti", "Ti", "Ti", "Te", "Te", "Te", "Te", "Te", "Te", "Te", "Te", "Te", "Te", "Te", "Te", "Te", "Te", "Te", "Te", "Te", "Te", "Te", "Te", "Te", "Te", "Te", "Te", "Te", "Te", "Ti", "Ti", "Ti", "Ti", "Ti", "Ti", "Ti", "Ti", "Ti", "Ti", "Ti", "Ti", "Ti", "Te", "Te", "Te", "Te", "Te", "Te", "Te", "Te", "Te", "Te", "Te", "Te", "Te"], "positions_A": [[-20.985, 1.48, 24.556], [-20.979, 1.49, 21.771], [-20.984, 3.79, 25.836], [-20.994, 3.813, 20.502], [-16.992, 1.479, 24.552], [-17.003, 1.482, 21.766], [-16.987, 3.787, 25.836], [-16.986, 3.786, 20.468], [-18.983, 4.945, 24.551], [-18.975, 4.952, 21.764], [-19.0, 7.258, 25.824], [-18.983, 7.255, 20.47], [-20.993, 8.416, 24.531], [-20.99, 8.421, 21.741], [-20.994, 10.726, 25.809], [-20.993, 10.728, 20.45], [-14.985, 4.936, 24.553], [-14.982, 4.924, 21.766], [-14.986, 7.247, 25.836], [-14.961, 7.244, 20.509], [-16.987, 8.404, 24.557], [-16.984, 8.394, 21.772], [-17.003, 10.72, 25.827], [-16.984, 10.706, 20.504], [-18.993, 11.885, 24.534], [-19.0, 11.885, 21.745], [-18.988, 14.19, 25.826], [-18.993, 14.204, 20.472], [-10.974, 4.942, 24.533], [-10.97, 4.938, 21.744], [-10.96, 7.247, 25.827], [-10.959, 7.274, 20.502], [-12.975, 8.408, 24.58], [-12.968, 8.401, 21.8], [-12.979, 10.729, 25.842], [-12.982, 10.729, 20.554], [-14.991, 11.886, 24.579], [-15.003, 11.884, 21.798], [-14.99, 14.207, 25.836], [-15.007, 14.187, 20.503], [-10.972, 11.892, 24.576], [-10.969, 11.904, 21.795], [-10.975, 14.216, 25.825], [-10.997, 14.206, 20.495], [-12.989, 15.36, 24.553], [-12.998, 15.361, 21.767], [-12.973, 17.674, 25.824], [-12.982, 17.665, 20.47], [-0.026, -0.003, 16.923], [-0.922, 3.735, 16.887], [-3.709, 1.091, 16.925], [-6.475, -1.605, 16.964], [-9.259, -4.293, 16.931], [-1.822, 7.472, 16.929], [-4.61, 4.828, 16.923], [-7.392, 2.147, 16.951], [-10.156, -0.555, 16.927], [-2.778, 11.217, 16.962], [-5.54, 8.543, 16.964], [-8.332, 5.874, 16.952], [-11.092, 3.194, 16.952], [-1.556, 1.595, 15.238], [-2.458, 5.347, 15.239], [-5.247, 2.687, 15.256], [-7.999, -0.005, 15.271], [-10.778, -2.686, 15.241], [-3.385, 9.074, 15.281], [-6.172, 6.415, 15.271], [-8.941, 3.733, 15.269], [-11.692, 1.057, 15.258], [-4.322, -1.07, 15.28], [-7.088, -3.749, 15.282], [-9.88, 7.455, 15.259], [-0.626, 11.728, 15.269], [-2.17, -0.548, 13.597], [-3.091, 3.212, 13.58], [-5.854, 0.537, 13.604], [-8.61, -2.139, 13.6], [-11.404, -4.817, 13.581], [-4.011, 6.959, 13.598], [-6.788, 4.286, 13.6], [-9.54, 1.602, 13.601], [-0.293, 5.878, 13.581], [-4.931, 10.678, 13.616], [-7.707, 8.011, 13.605], [-10.487, 5.327, 13.6], [-1.232, 9.606, 13.604], [0.0, 0.0, 10.361], [-0.925, 3.737, 10.361], [-3.699, 1.068, 10.361], [-6.473, -1.602, 10.361], [-9.247, -4.271, 10.361], [-1.849, 7.474, 10.361], [-4.624, 4.805, 10.361], [-7.398, 2.136, 10.361], [-10.172, -0.534, 10.361], [-2.774, 11.212, 10.361], [-5.548, 8.542, 10.361], [-8.322, 5.873, 10.361], [-11.097, 3.203, 10.361], [-1.541, 1.602, 8.7], [-2.466, 5.339, 8.7], [-5.24, 2.669, 8.7], [-8.014, 0.0, 8.7], [-10.788, -2.669, 8.7], [-3.391, 9.076, 8.7], [-6.165, 6.407, 8.7], [-8.939, 3.737, 8.7], [-11.713, 1.068, 8.7], [-4.315, -1.068, 8.7], [-7.09, -3.737, 8.7], [-9.864, 7.474, 8.7], [-0.616, 11.746, 8.7], [-2.158, -0.534, 7.019], [-3.082, 3.203, 7.019], [-5.857, 0.534, 7.019], [-8.631, -2.136, 7.019], [-11.405, -4.805, 7.019], [-4.007, 6.941, 7.019], [-6.781, 4.271, 7.019], [-9.556, 1.602, 7.019], [-0.308, 5.873, 7.019], [-4.932, 10.678, 7.019], [-7.706, 8.008, 7.019], [-10.48, 5.339, 7.019], [-1.233, 9.61, 7.019]]}}, {"contact_thickness": "2 layers", "contact_strains": [-0.0282, -0.0282], "area_A2": 222.49, "weight": 0.382, "values": {"electron_barrier_eV": 0.794, "hole_barrier_eV": 1.618, "work_function_of_slab_underside_eV": 4.912, "vacuum_level_change_on_adding_sheet_eV": -0.043, "rigid_work_of_separation_J_per_m2": 0.232, "spacing_between_outer_planes_A": 3.622}, "largest_force_eV_per_A": 0.04, "structure_from_learned_potential": {"cell_A": [[16.029, 0.0, 0.0], [-8.014, 13.881, 0.0], [0.0, 0.0, 33.413]], "symbols": ["In", "In", "Se", "Se", "In", "In", "Se", "Se", "In", "In", "Se", "Se", "In", "In", "Se", "Se", "In", "In", "Se", "Se", "In", "In", "Se", "Se", "In", "In", "Se", "Se", "In", "In", "Se", "Se", "In", "In", "Se", "Se", "In", "In", "Se", "Se", "In", "In", "Se", "Se", "In", "In", "Se", "Se", "In", "In", "Se", "Se", "In", "In", "Se", "Se", "In", "In", "Se", "Se", "In", "In", "Se", "Se", "Te", "Te", "Te", "Te", "Te", "Te", "Te", "Te", "Te", "Te", "Te", "Te", "Te", "Te", "Te", "Te", "Te", "Te", "Te", "Ti", "Ti", "Ti", "Ti", "Ti", "Ti", "Ti", "Ti", "Ti", "Ti", "Ti", "Ti", "Ti", "Ti", "Ti", "Ti", "Ti", "Ti", "Ti", "Te", "Te", "Te", "Te", "Te", "Te", "Te", "Te", "Te", "Te", "Te", "Te", "Te", "Te", "Te", "Te", "Te", "Te", "Te", "Te", "Te", "Te", "Te", "Te", "Te", "Te", "Te", "Te", "Te", "Te", "Te", "Te", "Te", "Te", "Te", "Te", "Te", "Te", "Ti", "Ti", "Ti", "Ti", "Ti", "Ti", "Ti", "Ti", "Ti", "Ti", "Ti", "Ti", "Ti", "Ti", "Ti", "Ti", "Ti", "Ti", "Ti", "Te", "Te", "Te", "Te", "Te", "Te", "Te", "Te", "Te", "Te", "Te", "Te", "Te", "Te", "Te", "Te", "Te", "Te", "Te"], "positions_A": [[5.539, 8.964, 25.106], [5.544, 8.948, 22.308], [5.536, 11.295, 26.362], [5.56, 11.278, 21.065], [3.526, 12.457, 25.089], [3.527, 12.446, 22.289], [3.536, 14.764, 26.39], [3.535, 14.762, 21.02], [1.534, 15.927, 25.108], [1.54, 15.92, 22.31], [1.53, 18.238, 26.397], [1.544, 18.23, 21.011], [-0.456, 19.403, 25.089], [-0.449, 19.399, 22.289], [-0.463, 21.708, 26.391], [-0.475, 21.704, 20.986], [9.538, 8.987, 25.082], [9.537, 8.981, 22.276], [9.548, 11.286, 26.399], [9.563, 11.306, 21.011], [7.557, 12.455, 25.108], [7.568, 12.453, 22.314], [7.55, 14.774, 26.38], [7.54, 14.773, 21.037], [5.536, 15.928, 25.107], [5.536, 15.922, 22.31], [5.547, 18.24, 26.395], [5.537, 18.224, 21.004], [3.538, 19.385, 25.111], [3.542, 19.37, 22.314], [3.526, 21.71, 26.375], [3.537, 21.679, 21.033], [13.547, 8.99, 25.102], [13.543, 8.982, 22.31], [13.564, 11.301, 26.391], [13.536, 11.292, 21.02], [11.549, 12.454, 25.122], [11.552, 12.446, 22.325], [11.544, 14.771, 26.402], [11.562, 14.743, 21.017], [9.556, 15.931, 25.093], [9.565, 15.925, 22.289], [9.541, 18.237, 26.392], [9.559, 18.228, 20.987], [7.544, 19.379, 25.08], [7.549, 19.367, 22.276], [7.546, 21.7, 26.357], [7.557, 21.718, 21.063], [17.58, 8.991, 25.11], [17.59, 8.987, 22.314], [17.56, 11.304, 26.393], [17.567, 11.279, 20.99], [15.562, 12.447, 25.085], [15.566, 12.433, 22.278], [15.562, 14.755, 26.385], [15.576, 14.763, 21.023], [13.553, 15.907, 25.108], [13.559, 15.89, 22.315], [13.556, 18.242, 26.354], [13.544, 18.224, 21.078], [11.533, 19.407, 25.106], [11.528, 19.402, 22.31], [11.553, 21.708, 26.413], [11.552, 21.702, 21.001], [-4.627, 12.425, 17.482], [-4.197, 8.789, 17.46], [-1.239, 10.959, 17.468], [1.699, 13.162, 17.481], [-0.841, 7.296, 17.449], [2.119, 9.494, 17.479], [5.058, 11.703, 17.448], [-0.416, 3.652, 17.485], [2.548, 5.852, 17.478], [5.493, 8.042, 17.481], [8.438, 10.224, 17.478], [0.017, -0.015, 17.458], [2.959, 2.204, 17.472], [5.929, 4.388, 17.443], [8.878, 6.572, 17.482], [6.32, 0.734, 17.463], [9.292, 2.911, 17.467], [12.23, 5.123, 17.471], [12.678, 1.474, 17.463], [-3.354, 10.723, 15.707], [-2.944, 7.059, 15.702], [0.021, 9.249, 15.707], [2.957, 11.442, 15.708], [0.442, 5.59, 15.714], [3.392, 7.79, 15.713], [6.34, 9.979, 15.711], [0.857, 1.946, 15.715], [3.809, 4.14, 15.708], [6.772, 6.338, 15.711], [9.716, 8.52, 15.719], [-6.728, 12.165, 15.71], [4.225, 0.484, 15.707], [7.189, 2.67, 15.7], [10.137, 4.865, 15.707], [-0.403, 12.907, 15.714], [10.564, 1.214, 15.706], [13.514, 3.413, 15.708], [5.921, 13.638, 15.699], [-2.517, 12.668, 13.948], [-2.096, 9.015, 13.948], [0.854, 11.206, 13.946], [3.805, 13.395, 13.944], [1.279, 7.547, 13.951], [4.228, 9.742, 13.951], [7.183, 11.93, 13.948], [1.697, 3.897, 13.947], [4.653, 6.092, 13.951], [7.607, 8.283, 13.949], [-5.472, 10.471, 13.95], [2.117, 0.245, 13.95], [5.07, 2.437, 13.946], [8.027, 4.632, 13.946], [10.975, 6.824, 13.948], [8.449, 0.972, 13.943], [11.401, 3.168, 13.947], [-1.673, 5.358, 13.947], [14.778, 1.71, 13.946], [-4.64, 12.42, 10.523], [-4.218, 8.767, 10.523], [-1.265, 10.959, 10.523], [1.687, 13.15, 10.523], [-0.844, 7.306, 10.523], [2.109, 9.498, 10.523], [5.062, 11.689, 10.523], [-0.422, 3.653, 10.523], [2.531, 5.845, 10.523], [5.483, 8.036, 10.523], [8.436, 10.228, 10.523], [0.0, 0.0, 10.523], [2.953, 2.192, 10.523], [5.905, 4.384, 10.523], [8.858, 6.575, 10.523], [6.327, 0.731, 10.523], [9.28, 2.922, 10.523], [12.232, 5.114, 10.523], [12.654, 1.461, 10.523], [-3.374, 10.715, 8.764], [-2.953, 7.062, 8.764], [0.0, 9.254, 8.764], [2.953, 11.446, 8.764], [0.422, 5.601, 8.764], [3.374, 7.793, 8.764], [6.327, 9.985, 8.764], [0.844, 1.948, 8.764], [3.796, 4.14, 8.764], [6.749, 6.332, 8.764], [9.702, 8.524, 8.764], [-6.749, 12.176, 8.764], [4.218, 0.487, 8.764], [7.171, 2.679, 8.764], [10.123, 4.871, 8.764], [-0.422, 12.907, 8.764], [10.545, 1.218, 8.764], [13.498, 3.409, 8.764], [5.905, 13.638, 8.764], [-2.531, 12.664, 7.0], [-2.109, 9.01, 7.0], [0.844, 11.202, 7.0], [3.796, 13.394, 7.0], [1.265, 7.549, 7.0], [4.218, 9.741, 7.0], [7.171, 11.933, 7.0], [1.687, 3.896, 7.0], [4.64, 6.088, 7.0], [7.592, 8.28, 7.0], [-5.483, 10.472, 7.0], [2.109, 0.244, 7.0], [5.062, 2.435, 7.0], [8.014, 4.627, 7.0], [10.967, 6.819, 7.0], [8.436, 0.974, 7.0], [11.389, 3.166, 7.0], [-1.687, 5.358, 7.0], [14.763, 1.705, 7.0]]}, "structure_after_dft": {"cell_A": [[16.029, 0.0, 0.0], [-8.014, 13.881, 0.0], [0.0, 0.0, 33.413]], "symbols": ["In", "In", "Se", "Se", "In", "In", "Se", "Se", "In", "In", "Se", "Se", "In", "In", "Se", "Se", "In", "In", "Se", "Se", "In", "In", "Se", "Se", "In", "In", "Se", "Se", "In", "In", "Se", "Se", "In", "In", "Se", "Se", "In", "In", "Se", "Se", "In", "In", "Se", "Se", "In", "In", "Se", "Se", "In", "In", "Se", "Se", "In", "In", "Se", "Se", "In", "In", "Se", "Se", "In", "In", "Se", "Se", "Te", "Te", "Te", "Te", "Te", "Te", "Te", "Te", "Te", "Te", "Te", "Te", "Te", "Te", "Te", "Te", "Te", "Te", "Te", "Ti", "Ti", "Ti", "Ti", "Ti", "Ti", "Ti", "Ti", "Ti", "Ti", "Ti", "Ti", "Ti", "Ti", "Ti", "Ti", "Ti", "Ti", "Ti", "Te", "Te", "Te", "Te", "Te", "Te", "Te", "Te", "Te", "Te", "Te", "Te", "Te", "Te", "Te", "Te", "Te", "Te", "Te", "Te", "Te", "Te", "Te", "Te", "Te", "Te", "Te", "Te", "Te", "Te", "Te", "Te", "Te", "Te", "Te", "Te", "Te", "Te", "Ti", "Ti", "Ti", "Ti", "Ti", "Ti", "Ti", "Ti", "Ti", "Ti", "Ti", "Ti", "Ti", "Ti", "Ti", "Ti", "Ti", "Ti", "Ti", "Te", "Te", "Te", "Te", "Te", "Te", "Te", "Te", "Te", "Te", "Te", "Te", "Te", "Te", "Te", "Te", "Te", "Te", "Te"], "positions_A": [[5.54, 8.964, 25.101], [5.544, 8.958, 22.316], [5.544, 11.288, 26.362], [5.549, 11.284, 21.066], [3.529, 12.446, 25.106], [3.53, 12.445, 22.32], [3.535, 14.762, 26.377], [3.532, 14.755, 21.037], [1.534, 15.922, 25.097], [1.537, 15.928, 22.312], [1.531, 18.234, 26.376], [1.542, 18.237, 21.019], [-0.461, 19.398, 25.086], [-0.454, 19.405, 22.298], [-0.463, 21.705, 26.375], [-0.476, 21.71, 21.001], [9.542, 8.981, 25.077], [9.54, 8.985, 22.285], [9.549, 11.284, 26.375], [9.558, 11.304, 21.014], [7.554, 12.449, 25.095], [7.561, 12.454, 22.311], [7.549, 14.766, 26.361], [7.536, 14.773, 21.038], [5.535, 15.92, 25.098], [5.533, 15.924, 22.313], [5.547, 18.233, 26.374], [5.541, 18.227, 21.015], [3.54, 19.38, 25.098], [3.543, 19.377, 22.313], [3.53, 21.702, 26.356], [3.536, 21.686, 21.036], [13.55, 8.981, 25.088], [13.547, 8.986, 22.305], [13.56, 11.292, 26.366], [13.541, 11.298, 21.024], [11.549, 12.448, 25.102], [11.549, 12.452, 22.318], [11.549, 14.764, 26.373], [11.558, 14.75, 21.017], [9.554, 15.921, 25.082], [9.559, 15.925, 22.291], [9.542, 18.227, 26.372], [9.556, 18.23, 20.999], [7.546, 19.378, 25.077], [7.551, 19.377, 22.286], [7.543, 21.696, 26.349], [7.557, 21.717, 21.056], [17.573, 8.983, 25.103], [17.58, 8.992, 22.319], [17.554, 11.294, 26.382], [17.57, 11.288, 21.01], [15.561, 12.443, 25.078], [15.564, 12.445, 22.286], [15.561, 14.753, 26.364], [15.575, 14.768, 21.022], [13.556, 15.906, 25.09], [13.559, 15.901, 22.305], [13.557, 18.232, 26.345], [13.548, 18.234, 21.068], [11.538, 19.395, 25.097], [11.532, 19.399, 22.313], [11.552, 21.7, 26.389], [11.551, 21.705, 21.023], [-4.628, 12.418, 17.418], [-4.202, 8.777, 17.401], [-1.244, 10.952, 17.405], [1.694, 13.152, 17.413], [-0.838, 7.296, 17.389], [2.12, 9.488, 17.408], [5.061, 11.692, 17.389], [-0.413, 3.65, 17.423], [2.548, 5.849, 17.408], [5.488, 8.035, 17.409], [8.438, 10.221, 17.416], [0.013, -0.015, 17.401], [2.96, 2.199, 17.409], [5.919, 4.381, 17.38], [8.867, 6.568, 17.42], [6.323, 0.728, 17.403], [9.285, 2.909, 17.409], [12.232, 5.118, 17.414], [12.672, 1.463, 17.406], [-3.36, 10.724, 15.654], [-2.953, 7.066, 15.651], [0.011, 9.25, 15.649], [2.949, 11.449, 15.652], [0.43, 5.596, 15.656], [3.383, 7.795, 15.638], [6.328, 9.986, 15.655], [0.846, 1.948, 15.662], [3.801, 4.146, 15.648], [6.761, 6.338, 15.653], [9.708, 8.525, 15.665], [-6.739, 12.167, 15.657], [4.214, 0.492, 15.654], [7.176, 2.673, 15.646], [10.124, 4.868, 15.659], [-0.418, 12.911, 15.657], [10.556, 1.219, 15.656], [13.504, 3.418, 15.662], [5.913, 13.641, 15.65], [-2.523, 12.666, 13.91], [-2.101, 9.009, 13.907], [0.849, 11.2, 13.908], [3.805, 13.392, 13.908], [1.273, 7.541, 13.904], [4.226, 9.743, 13.904], [7.182, 11.929, 13.91], [1.694, 3.889, 13.911], [4.654, 6.086, 13.902], [7.605, 8.281, 13.913], [-5.472, 10.465, 13.914], [2.112, 0.239, 13.913], [5.067, 2.431, 13.905], [8.025, 4.624, 13.908], [10.97, 6.815, 13.914], [8.449, 0.968, 13.908], [11.399, 3.165, 13.914], [-1.679, 5.355, 13.912], [14.772, 1.708, 13.913], [-4.64, 12.42, 10.559], [-4.218, 8.767, 10.559], [-1.265, 10.959, 10.559], [1.687, 13.15, 10.559], [-0.844, 7.306, 10.559], [2.109, 9.498, 10.559], [5.062, 11.689, 10.559], [-0.422, 3.653, 10.559], [2.531, 5.845, 10.559], [5.483, 8.036, 10.559], [8.436, 10.228, 10.559], [0.0, 0.0, 10.559], [2.953, 2.192, 10.559], [5.905, 4.384, 10.559], [8.858, 6.575, 10.559], [6.327, 0.731, 10.559], [9.28, 2.922, 10.559], [12.232, 5.114, 10.559], [12.654, 1.461, 10.559], [-3.374, 10.715, 8.818], [-2.953, 7.062, 8.818], [0.0, 9.254, 8.818], [2.953, 11.446, 8.818], [0.422, 5.601, 8.818], [3.374, 7.793, 8.818], [6.327, 9.985, 8.818], [0.844, 1.948, 8.818], [3.796, 4.14, 8.818], [6.749, 6.332, 8.818], [9.702, 8.524, 8.818], [-6.749, 12.176, 8.818], [4.218, 0.487, 8.818], [7.171, 2.679, 8.818], [10.123, 4.871, 8.818], [-0.422, 12.907, 8.818], [10.545, 1.218, 8.818], [13.498, 3.409, 8.818], [5.905, 13.638, 8.818], [-2.531, 12.664, 7.061], [-2.109, 9.01, 7.061], [0.844, 11.202, 7.061], [3.796, 13.394, 7.061], [1.265, 7.549, 7.061], [4.218, 9.741, 7.061], [7.171, 11.933, 7.061], [1.687, 3.896, 7.061], [4.64, 6.088, 7.061], [7.592, 8.28, 7.061], [-5.483, 10.472, 7.061], [2.109, 0.244, 7.061], [5.062, 2.435, 7.061], [8.014, 4.627, 7.061], [10.967, 6.819, 7.061], [8.436, 0.974, 7.061], [11.389, 3.166, 7.061], [-1.687, 5.358, 7.061], [14.763, 1.705, 7.061]]}}], "run_times": ["starting structure from the learned potential PET-MAD, 2 runs (126 to 178 atoms): 31 to 41 s each on 16 vCPUs (AMD EPYC).", "r²SCAN+rVV10 relaxation in our DFT code, 2 runs (126 to 178 atoms): 1,093 to 1,945 s each on 60 vCPUs (AMD EPYC, Intel Xeon).", "r²SCAN+rVV10 single point in our DFT code, 2 runs (126 to 178 atoms): 318 to 502 s each on 60 vCPUs (AMD EPYC).", "r²SCAN+rVV10 single points on the whole and its two parts in our DFT code, 2 runs (126 to 178 atoms): 214 to 395 s each on 60 vCPUs (AMD EPYC)."]}